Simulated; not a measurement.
{"formula": "MnNi2Ir", "space_group": "I-4m2", "property": "electric field gradients and quadrupole couplings", "method": {"name": "r²SCAN", "program": "our DFT code", "known_error": "These runs use our DFT code's usual PAW data, as the ground state did."}, "notes": ["The gradients are for atoms at rest. Vzz is the tensor's principal value of largest size. A coupling is the size of eQVzz/h, for the isotope's tabulated quadrupole moment Q (Stone, IAEA, INDC(NDS)-0833, 2021). A site's number counts its element's sites in the structure's order.", "Spin–orbit coupling is left out, which can move the gradients at and beside Ir. In our tests it moved some heavy elements' by next to nothing, and Bi's in Bi₂Se₃ by over half.", "The gradients are those of the magnetic state, whose order, uneven filling of the orbitals or slight distortion can give a site a gradient or an asymmetry that the structure's symmetry forbids. Where it makes a site's atoms differ, the largest is given. An NQR line leaves out the hyperfine field of that order, which would split it.", "The remaining notes are on the crystal's structure and ground state.", "r²SCAN can give a metal moments that are too large, or that the real one lacks, and can choose the wrong order."], "caution": "Some of these results are doubtful; see the notes after them.", "values": {"sites": {"Mn": {"Vzz_1e21_V_per_m2": -1.69, "asymmetry": 0.0, "isotope": "55Mn", "quadrupole_coupling_size_MHz": 13.5, "highest_NQR_line_MHz": 4.05}, "Ni1": {"Vzz_1e21_V_per_m2": 0.87, "asymmetry": 0.0, "isotope": "61Ni", "quadrupole_coupling_size_MHz": 3.42, "highest_NQR_line_MHz": 1.71}, "Ni2": {"Vzz_1e21_V_per_m2": 1.14, "asymmetry": 0.0, "isotope": "61Ni", "quadrupole_coupling_size_MHz": 4.47, "highest_NQR_line_MHz": 2.24}, "Ir": {"Vzz_1e21_V_per_m2": 0.51, "asymmetry": 0.0, "Vzz_axis": "along c", "isotope": "191Ir", "quadrupole_coupling_size_MHz": 10.1, "highest_NQR_line_MHz": 5.04}}}, "structure": {"cell": {"a": 3.642, "c": 7.291}, "sites": [["Mn", "2a", 0, 0, 0], ["Ni", "2b", 0, 0, 0.5], ["Ni", "2c", 0, 0.5, 0.25], ["Ir", "2d", 0, 0.5, 0.75]], "relaxed_in": "r²SCAN", "starting_structure": "a calculated one from the Alexandria database"}, "ground_state": {"method": "r²SCAN", "program": "our DFT code", "energy_above_hull_meV_per_atom": 50, "magnetic_order": "antiferromagnetic"}, "notes_on_the_results": {"notes": ["At Ir, a coarser mesh of k-points changes the gradient by 5%.", "By Löwdin's projections in our DFT code, Ir's d orbitals hold 8.11 electrons, and dxy + dx²−y² − (dxz + dyz)/2 − dz² is +0.03, with z along the axis of Vzz. These counts move charge from anions to cations, so they compare only between sites with like neighbours, and to about 0.03 electron. A positive imbalance makes Vzz more positive, but uneven p orbitals, which aren't counted, often outweigh it.", "The gradient at Ir is less sure than the known error says.", "The gradient at Ni1 and Ni2 is less sure than the known error says. In our repeats of gradients over 0.3 × 10²¹ V/m² that passed our other checks, our DFT code's and VASP's sizes differed by over a quarter at 17 of 48 sites of Ni, against 4% of the sites of most other elements.", "At Mn, Ni1 and Ni2, a coarser mesh of k-points may change the gradient by up to a quarter, or by 0.04 × 10²¹ V/m² where it is small."]}, "run_times": {"this_property": ["Our DFT code, r²SCAN single point with electric field gradients (8 atoms, 3,872 k-points, spin-polarised): 78 s on 16 vCPUs (Intel Xeon).", "Our DFT code, r²SCAN single point with electric field gradients on a coarser k-mesh as a check (8 atoms, 1,960 k-points, spin-polarised): 4.5 min on 4 vCPUs (Intel Xeon).", "Our DFT code, r²SCAN single point (8 atoms, 968 k-points, spin-polarised): 2.0 min on 4 vCPUs (AMD EPYC).", "Together these used 47 vCPU-minutes."]}}